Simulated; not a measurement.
{"formula": "YbGa2", "space_group": "P6/mmm", "property": "orbital make-up of the electronic states", "method": {"name": "r²SCAN, with Löwdin's projections of the states", "program": "our DFT code", "known_error": "In our tests on 61 crystals, our DFT code and VASP agreed within 0.05 eV on a centre and 1 point on a share nine times in ten, but another choice of orbitals often changes a share by 10 to 60% of itself, and typically moves a centre by 0.1 eV, or by 0.3 for an early metal's d and 0.7 for a metal's p."}, "notes": ["Our DFT code projects the states on free atoms' orbitals, made orthogonal by Löwdin's method, and our own script averages over energy, so counts and shares are approximate.", "A shell's centre is the mean energy of the middle 80% of its filled states, over all its element's atoms, and its marks are the means around their 10% and 90% points. Its count includes its share of the bonds, so a formally empty shell has one too.", "Energies are from the Fermi level, and states are counted down to −12 eV, or −17 for Yb 5d, Ga 4s and Ga 4p. A shell may have gaps between its marks, so its centre is a mean and needn't be a level. Weight in a distant band can pull a mark far out, and the centre too.", "Densities of states are of both spins, and are converged to about 5%, except beside narrow peaks and in dips. Those at the Fermi level are averaged over about 0.1 eV, so beside a steep edge they take in its tail.", "The rest of the states lies in shells that aren't named, such as most elements' outer s, or in no orbital, as between the atoms. Most metals' empty p shells aren't projected on, so their neighbours' counts and shares take in part of that weight.", "The d shell of Yb is wide enough to take in part of the neighbours' states, so its weight in the filled states and at the Fermi level can be too high.", "These states are calculated without spin–orbit coupling, which would split Yb 4f.", "The remaining notes are on the crystal's structure and ground state.", "A real form can lie above another if it is made at high pressure or temperature. DFT can also misrank two forms, as r²SCAN puts rutile above anatase, and hcp Co above bcc.", "r²SCAN binds trivalent Yb too weakly, by about 0.6 eV for each Yb atom beyond its usual error, and divalent YbCl₂ by 0.4, in our tests against measurement. It also puts Yb's filled 4f levels too high, which narrows the gap of a compound of divalent Yb or closes it."], "caution": "The crystal's structure or ground state is in some doubt; see the notes after the results.", "structure": {"cell": {"a": 4.323, "c": 3.787}, "sites": [["Yb", "1a", 0, 0, 0], ["Ga", "2d", "1/3", "2/3", 0.5]], "relaxed_in": "r²SCAN", "starting_structure": "a calculated one from the Materials Project"}, "values": {"filled_shells": {"Yb 5d": {"electrons_per_atom": 1.9, "centre_eV": -3.47, "lower_mark_eV": -8.3, "upper_mark_eV": -0.3}, "Yb 4f": {"electrons_per_atom": 13.7, "centre_eV": -0.35, "lower_mark_eV": -0.4, "upper_mark_eV": -0.3}, "Ga 4s": {"electrons_per_atom": 0.9, "centre_eV": -7.09, "lower_mark_eV": -9.5, "upper_mark_eV": -3.3}, "Ga 4p": {"electrons_per_atom": 2.1, "centre_eV": -2.95, "lower_mark_eV": -7.4, "upper_mark_eV": -0.7}}, "states_at_the_fermi_level_per_eV_per_atom": 0.67, "mean_states_per_eV_per_atom_in_ranges_from_the_fermi_level": {"−1.5 to 0 eV": 3.42, "−0.3 to 0 eV": 3.17, "0 to 0.3 eV": 0.53, "0 to 1.5 eV": 0.43}, "shares_at_the_fermi_level_percent": {"Yb 4f": 45, "Ga 4p": 27, "Yb 5d": 26, "Ga 4s": 1, "the rest": 2}, "states_at_the_fermi_level_per_eV_per_atom_of_its_element": {"Yb 5d": 0.52, "Yb 4f": 0.9, "Ga 4s": 0.013, "Ga 4p": 0.27}}, "ground_state": {"method": "r²SCAN", "program": "our DFT code", "energy_above_hull_meV_per_atom": 37, "magnetic_order": "none"}, "notes_on_the_results": {"notes": ["Within 1.5 eV of the Fermi level the density of states, per eV and atom and averaged over about 0.1 eV, is highest (20.06) at −0.35 eV. It stays above half of that from −0.47 to −0.23 eV. Within 1.5 eV of the Fermi level it is lowest (0.20) at the upper end of that range.", "The remaining notes are on the crystal's structure and ground state.", "The crystal lies 37 meV per atom above another structure of this formula, a measured one (COD 4303251) in space group P6_3/mmc.", "Spin–orbit coupling takes the ground state's density of states at the Fermi level from 0.67 to 1.27 per eV per atom. So large a change may come from a sharp peak, and is then unreliable."]}, "run_times": {"this_property": ["Our DFT code, r²SCAN single point with density of states (3 atoms, 900 k-points, 5,508-point k-mesh for the density of states): 17 s on 4 vCPUs (AMD EPYC)."]}}